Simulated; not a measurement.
{"formula": "SiC", "space_group": "R3m", "property": "point defect", "of": {"defect": "Si on C's site", "site": ["C", "3a", 0, 0, 0.2395]}, "method": {"name": "r²SCAN supercell at one k-point, searched from several starting structures in PBEsol, corrected for its size, and set against HSE06's band edges", "program": "VASP 6.6.1, with our DFT code for the band edges and the permittivity, and pydefect 0.10.1 for the correction"}, "notes": ["An electron that might trap itself beside it wasn't sought. Only the nearest neighbours are listed, so longer bonds may be left out.", "The remaining notes are on the crystal's structure and ground state.", "The gap in r²SCAN is typically 20 to 30% too narrow, by our tests."], "caution": "Some of these results are doubtful; see the notes after them.", "values": {"stable_charges": null, "transition_levels": null, "formation_energy_with_fermi_level_at_valence_band_top_eV": null, "formation_energy_with_fermi_level_in_mid_gap_eV": null}, "structure": {"cell": {"a": 3.079, "c": 60.41}, "sites": [["Si", "3a", 0, 0, 0], ["Si", "3a", 0, 0, 0.0834], ["Si", "3a", 0, 0, 0.2083], ["Si", "3a", 0, 0, 0.2917], ["Si", "3a", 0, 0, 0.4584], ["Si", "3a", 0, 0, 0.5833], ["Si", "3a", 0, 0, 0.7084], ["Si", "3a", 0, 0, 0.8333], ["C", "3a", 0, 0, 0.0312], ["C", "3a", 0, 0, 0.1146], ["C", "3a", 0, 0, 0.2395], ["C", "3a", 0, 0, 0.3229], ["C", "3a", 0, 0, 0.4896], ["C", "3a", 0, 0, 0.6147], ["C", "3a", 0, 0, 0.7397], ["C", "3a", 0, 0, 0.8646]], "relaxed_in": "r²SCAN", "starting_structure": "a measured one from the Crystallography Open Database"}, "ground_state": {"method": "r²SCAN", "program": "our DFT code", "energy_above_hull_meV_per_atom": 0, "magnetic_order": "none"}, "notes_on_the_results": {"notes": ["Charges from +2 to −2 were calculated, in a supercell of 144 atoms whose images lie 9.2 Å apart. There, at one mean-value k-point, away from Γ, VASP relaxed 17 defect structures with PBEsol, and then, with r²SCAN, the best at each charge that the defect held. A relaxation stops, often at its first step in the second functional, once it is predicted to gain under 4 meV more in the first or 8 meV in the second, and that gain is counted. One that runs out of steps may have up to 50 meV left. The size correction (after Kumagai and Oba) uses a static permittivity of 9.8 to 10.1 by axis. Of three sites it is on the one that is lowest at a charge of 0, by 0.01 and 0.01 eV in PBEsol. Its other charges were started only there, and on another site its levels may differ. Of the eight sites that C has, only three were calculated.", "The band edges are HSE06's, by our DFT code, 2.6 eV apart. Aligned by the mean electrostatic potential, HSE06's valence-band top lies 0.49 eV below r²SCAN's, and its conduction-band bottom 0.02 eV above r²SCAN's, whose gap is 2.10 eV with the supercell's settings. Unless it is said below, a deep level stays put while those edges move, so its depth changes by that edge's shift.", "The defect's levels aren't settled, since the search for a trapped hole found only one that has at most a quarter of its orbital on any one atom, and whose depth this method can't give. Such a carrier can still be a small polaron that one atom shares with its neighbours. By r²SCAN or r²SCAN+rVV10, with the self-interaction taken out, most that we examined had over two thirds of their orbital on seven atoms.", "What follows is what came out all the same, and none of it is settled. As the Fermi level rises through the gap, the defect's charge goes from +2 to 0. (+2/0) isn't settled: at a charge of +1, its electron might trap itself in so polar a crystal, and no distortion that would trap it was calculated. Whatever that state's energy, the charges +2 and 0 cross 0.44 eV above the valence-band top and 2.16 eV below the conduction-band bottom. The charge of 0 may not be stable at all, since the state at a charge of +1 may lie lower.", "At a charge of 0, it has 4 Si at 2.13 Å, where C had 4 Si at 1.89 Å. At a charge of +2, it has 4 Si at 2.14 to 2.27 Å, where C had 4 Si at 1.89 Å.", "Formation energy, not settled: 3.88 eV with the Fermi level in mid-gap (2.99 eV at the valence-band top and 3.88 eV at the conduction-band bottom), under the conditions of growth that favour the defect most, with chemical potentials, counted from the elements at 0 K, of 0.00 eV for Si and −0.60 eV for C, in equilibrium with elemental Si. Under the conditions that favour it least, it costs 1.20 eV more.", "These further numbers aren't settled. A state at a charge of +1 isn't counted, since a carrier might trap itself more deeply. If it is counted, then by r²SCAN's own states, at +2, +1 and 0, (+2/+1) lies 0.17 eV above the valence-band top, and (+1/0) lies 0.72 eV above the valence-band top. At a charge of +1 the search for a trapped hole found one that is bound by 0.70 eV, but only 24% of it lies on its leading atom. The distortion that traps the hole costs 0.37 eV, so that its light would peak at 1.54 eV."], "on_the_method": {"known_error": "This sort of defect wasn't checked systematically, but donors' levels deeper than 0.1 eV were 0.4 eV from measured ones on average, and anion vacancies' 0.6 eV; formation energies were 0.5 eV off for Schottky and Frenkel pairs, nearly all in halides, and a like calculation of neutral oxygen vacancies was 0.8 eV off."}}, "run_times": {"this_property": ["Our DFT code, r²SCAN single point (16 atoms, 64 k-points): 6 s on 4 vCPUs (Intel Xeon 6975P-C).", "Our DFT code, HSE06 single point with band energies (16 atoms, 64 k-points, bands at 1 k-point): 32 s on 16 vCPUs (Intel Xeon).", "Our DFT code, r²SCAN single point with band energies (16 atoms, 121 k-points, bands at 4 k-points): 5 s on 4 vCPUs (AMD EPYC 9R45).", "Our DFT code, r²SCAN DFPT Γ-point phonons, permittivity and Born charges with their ground state (16 atoms, 64 k-points, further k-points of its own for the field's response): 25 s on 16 vCPUs (AMD EPYC).", "pydefect, finite-size charge corrections, 19 runs: 2 to 6 s each on 4 vCPUs (AMD EPYC), summing to 60 s.", "Its runs, timed or not, include those on the perfect crystal, and any on an element, but not those behind its hull of competing phases."]}}